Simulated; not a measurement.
{"formula": "CuHg(SeO3)2", "space_group": "P2_1/c", "property": "the band gap in LAK, TASK, mTASK or HLE17, semilocal stand-ins for a hybrid", "method": {"name": "a meta-GGA made for gaps, starting from the crystal as relaxed in r²SCAN", "program": "VASP 6.6.1", "settings": {"functional": "HLE17"}, "run_in": "HLE17", "in_general": "Each meta-GGA is self-consistent on the ground state's structure and magnetic order, without spin–orbit coupling. Against measured gaps, our mean signed errors for s–p semiconductors and for insulators over 4.5 eV were: TASK +0.1 and −0.5 eV, mTASK +0.4 and +0.5, LAK −0.2 and −2.4, HLE17 −0.3 and −1.7, and r²SCAN −0.6 and −2.5. All were low for oxides with empty d shells, and TASK averaged −0.7 in oxides and fluorides. VASP gives the levels, and our own scripts find the band edges. Any check in GPAW calls Libxc through a wrapper of our own for LAK and HLE17, and makes some of its PAW files afresh.", "caveats": ["HLE17's authors scaled its exchange and correlation empirically, partly to match semiconductors' measured band gaps, and this crystal may have been among those used."]}, "values": {"band_gap_in_HLE17_in_eV": 1.56, "excess_of_the_least_direct_gap_over_the_band_gap_in_HLE17_in_eV": 0}, "structure": {"cell": {"a": 7.568, "b": 10.494, "c": 7.494, "beta": 94.72}, "sites": [["Cu", "4e", 0.1837, 0.0845, 0.4796], ["Hg", "4e", 0.2402, 0.0576, 0.0111], ["Se", "4e", 0.0673, 0.7188, 0.7452], ["Se", "4e", 0.4487, 0.6051, 0.1876], ["O", "4e", 0.0376, 0.6215, 0.922], ["O", "4e", 0.0458, 0.6132, 0.5692], ["O", "4e", 0.1356, 0.2087, 0.285], ["O", "4e", 0.2895, 0.0111, 0.7033], ["O", "4e", 0.367, 0.014, 0.3427], ["O", "4e", 0.4916, 0.6358, 0.4102]], "relaxed_in": "r²SCAN", "starting_structure": "a measured one from the Crystallography Open Database"}, "notes_on_the_results": {"notes": ["Band gap in HLE17, by VASP, on the structure and in the magnetic order that r²SCAN gave: 1.56 eV, direct. That is in the zone of the magnetic cell, which is twice as large as the crystal's primitive cell and folds its bands.", "Band gap in r²SCAN itself, by our DFT code in the ground state: 1.72 eV, direct.", "Moments within atomic spheres in HLE17: Cu 0.63 μB (r²SCAN has 0.68)."]}, "run_times": {"this_calculation": ["VASP, HLE17 ground state and band-edge search, including its r²SCAN start (80 atoms, 12 k-points, spin-polarised): 2.6 h on 60 vCPUs (Intel Xeon)."]}}